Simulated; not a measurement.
{"formula": "BiOTeSe2", "space_group": "P4/nmm", "property": "band gap", "method": {"name": "HSE06, without phonons or spin–orbit coupling, but for the values that name the coupling", "program": "dft", "known_error": "In our tests HSE06 closed several narrow gaps, of up to 0.3 eV, and an optical one of 0.75 eV. A zero can also be false where the real crystal has a lower symmetry."}, "notes": ["The calculation keeps the crystal's symmetry, so it could miss a gap that needs orbitals or charges to order, or atoms to pair."], "values": {"band_gap_eV": 0.0, "band_gap_with_spin_orbit_eV": 0.0}, "structure": {"origin_choice": 2, "cell": {"a": 4.075, "c": 13.865}, "sites": [["Bi", "2c", 0.25, 0.25, 0.0877], ["O", "2a", 0.75, 0.25, 0], ["Te", "2c", 0.25, 0.25, 0.6232], ["Se", "2c", 0.25, 0.25, 0.3887], ["Se", "2c", 0.25, 0.25, 0.8082]], "relaxed_in": "r²SCAN", "starting_structure": "a calculated one from the Alexandria database"}, "ground_state": {"method": "r²SCAN", "program": "dft", "energy_above_hull_meV_per_atom": 38, "band_gap_eV": 0.0, "band_gap_with_spin_orbit_eV": 0.0, "magnetic_order": "none"}, "notes_on_the_results": {"notes": ["When HSE06 is made self-consistent with spin–orbit coupling, there is still no gap."]}, "run_times": {"this_property": ["HSE06 single point with band energies (10 atoms, 98 k-points, bands at 10 k-points): 37 s on 16 vCPUs (AMD EPYC).", "r²SCAN+SOC single point with band energies (10 atoms, 128 k-points, with a search for the band edges over many further k-points): 15 s on 16 vCPUs (AMD EPYC).", "HSE06+SOC single point with band energies (10 atoms, 98 k-points, bands at 5 k-points): 1.9 min on 32 vCPUs (AMD EPYC).", "Together these used 76 vCPU-minutes."]}}